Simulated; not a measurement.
{"formula": "CuCrZrS4", "space_group": "Imma", "property": "surface energy and band edges", "of": {"face": "(0 0 1)", "terminations": ["2 S, with 2 Zr at 0.08 Å beneath it as cut", "Cu, with Cr2S4 at 1.22 Å beneath it as cut"]}, "method": {"name": "r²SCAN on a slab, with HSE06 for the band edges that are marked so", "program": "dft", "known_error": "Magnets with a gap are untested, and on ten faces of other crystals ionisation energies were on average 0.8 eV too low in r²SCAN and 0.4 eV off in HSE06, and up to 1.7 and 1.1 too low."}, "notes": ["Those differ slightly, which adds to the error of any difference between the runs, and can by itself fail a check.", "The slab was started in the crystal's magnetic order, and no other was tried at the face.", "The band edges are the crystal's own, and leave out the face's states in the gap, which either side may hold.", "The moments are sizes, for each element's outermost atoms, however deep those lie. Each is within a sphere whose radius is about 0.4 of its atom's shortest bond, so a change in that bond at the face changes the value by that alone.", "The cut breaks 3.8 Cr–S (2.45 Å), 3.8 Cu–S (2.28 Å) and 3.8 Zr–S (2.56 Å) bonds per nm², for the two new faces together.", "The slab's two sides differ, so its energy and stress are their means, and any pair of numbers is in the order of the terminations.", "The slab's atoms weren't shaken in DFT, so any distortion that orders the orbitals at the face may have been missed. In our tests with a U on six faces whose ions have a choice of orbitals, shaking lowered two surface energies, by 12 and 23%.", "The slab is bare and stoichiometric. A learned potential (PET-OMat) chose its cut and starting positions, from which r²SCAN relaxed it, with its middle held. A reconstruction may have been missed.", "The remaining notes are on the crystal's structure and ground state.", "r²SCAN can choose the wrong magnetic order, or give one to a crystal that really has none."], "caution": "Some of these results are doubtful; see the notes after them.", "values": {"mean_surface_energy_J_per_m2": 0.63, "ionisation_energy_eV": [5.37, 5.45], "electron_affinity_eV": [5.07, 5.14], "ionisation_energy_hse06_eV": [5.84, 5.93], "electron_affinity_hse06_eV": [4.96, 5.06], "filled_surface_states_above_valence_top_eV": 0.19, "mean_tensile_surface_stress_averaged_over_directions_N_per_m": 0.2, "outer_atoms_move_out_from_slab_middle_A": [{"S": 0.11}, {"Cu": -1.28}], "moment_within_spheres_of_topmost_atoms_μB": [{"Cr": 2.75}, {"Cr": 2.67}], "their_moment_within_spheres_in_the_crystal_μB": [{"Cr": 2.76}, {"Cr": 2.76}]}, "structure": {"cell": {"a": 7.245, "b": 7.204, "c": 10.112}, "sites": [["Cu", "4e", 0, 0.25, 0.6203], ["Cr", "4a", 0, 0, 0], ["Zr", "4c", 0.25, 0.25, 0.25], ["S", "8h", 0, -0.0006, 0.7581], ["S", "8i", 0.2291, 0.25, 0.9977]], "relaxed_in": "r²SCAN", "starting_structure": "a calculated one from the Materials Project", "slab": {"atoms": 84, "thickness_A": 30.3, "surface_cell": {"a": 7.2, "b": 7.24, "gamma": 90.0}}}, "ground_state": {"method": "r²SCAN", "program": "dft", "energy_above_hull_meV_per_atom": 0, "magnetic_order": "antiferromagnetic"}, "notes_on_the_results": {"notes": ["Relaxing moves Cu atoms by up to 1.3 Å, so the values are of a face that has rearranged, and may no longer end as it was cut.", "The remaining notes are on the crystal's structure and ground state.", "Without a U, the gap in r²SCAN of a compound with moments on an open d shell can be several times too narrow."]}, "run_times": {"this_property": ["The learned potential PET-OMat, first guess at the structure, which DFT may not use (28 atoms): 18 s on 4 vCPUs (Intel Xeon).", "The learned potential PET-OMat, screening and relaxations of candidate slabs, 4 runs: from 77 s (at most 96 atoms, 1 face) to 5.8 min (at most 200 atoms, 5 faces) on 16 vCPUs, summing to 11 min.", "r²SCAN single point, 15 runs (spin-polarised): from 28 s (56 atoms, 9 k-points, cell with vacuum) to 8.3 min (84 atoms, 64 k-points, cell with vacuum) on 16 vCPUs, summing to 50 min.", "r²SCAN single point (112 atoms, 36 k-points, spin-polarised, cell with vacuum): 5.6 min on 32 vCPUs (AMD EPYC).", "r²SCAN single point, 3 runs (28 atoms, spin-polarised): from 44 s (63 k-points) to 77 s (72 k-points) on 4 vCPUs, summing to 3.0 min.", "r²SCAN single point, 2 runs (56 atoms, spin-polarised, cell with vacuum): 76 s (16 k-points) and 6.5 min (12 k-points) on 16 vCPUs.", "r²SCAN relaxation in a fixed cell, 2 runs (56 atoms, spin-polarised, cell with vacuum): 88 s (16 k-points, 5 steps) and 2.3 min (8 k-points, 7 steps) on 16 vCPUs (AMD EPYC).", "r²SCAN relaxation in a fixed cell, 5 runs (spin-polarised, cell with vacuum): from 3.0 min (84 atoms, 16 k-points, 5 steps) to 5.8 min (84 atoms, 9 k-points, 9 steps) on 16 vCPUs (AMD EPYC), summing to 24 min.", "r²SCAN single point with band energies, 4 runs (spin-polarised): from 23 s (28 atoms, 32 k-points, bands at 1 k-point) to 8.6 min (84 atoms, 40 k-points, bands at 14 k-points, cell with vacuum) on 16 vCPUs (AMD EPYC), summing to 18 min.", "r²SCAN single point with band energies (28 atoms, 18 k-points, bands at 1 k-point, spin-polarised): 23 s on 4 vCPUs (AMD EPYC).", "HSE06 single point (28 atoms, 18 k-points, spin-polarised): 68 s on 16 vCPUs (Intel Xeon).", "PBEsol+U single point, 6 runs (28 atoms, 4 k-points, spin-polarised): 16 to 32 s each on 4 vCPUs, summing to 2.2 min.", "PBEsol+U search for the lowest filling of the orbitals (28 atoms, 4 k-points, spin-polarised, light settings): 16 s on 4 vCPUs (Intel Xeon Platinum 8488C).", "HSE06 single point (28 atoms, 18 k-points, spin-polarised): 3.3 min on 32 vCPUs (Intel Xeon).", "HSE06 single point, 3 runs (spin-polarised, cell with vacuum): from 9.0 min (56 atoms, 9 k-points) to 14 min (56 atoms, 6 k-points) on 16 vCPUs (AMD EPYC), summing to 34 min.", "Together these used 45 vCPU-hours.", "These runs were for 5 cuts of its faces together."]}}